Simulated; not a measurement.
{"series": "As in place of the Si on the dangling bonds in a stack of SiO₂ on Si(110)", "what_changes": "the site", "about": "These values are gathered from the members' own records, and the series may have further members that aren't given here. A pair of members is compared in the methods that have both. The methods disagree on it if two put it in opposite orders, each by more than any stated margin, and it's otherwise too close to tell if one is within that margin. Signs are counted likewise. A percentage is null where the mean size is within the margin. Agreement between methods doesn't show that they're right.", "quantities": [{"quantity": "the energy that passivation takes up, in eV, with atoms exchanged with their elements and the Fermi level at mid-gap in Si", "methods_and_checks": ["Plane-wave PAW DFT, with waves that fade out about a cutoff of 510 eV and end at 561, the one k-point (¼, ¼, ¼) and 0.01 eV of Gaussian smearing. The meta-GGA r²SCAN and the screened hybrid HSE06 each relaxed all the atoms, at a fixed lattice. The learned potential PET-MAD proposed the forms. Each defect is in its lowest held charge, and a group such as OH is whole unless a note says otherwise. A layer's band edges are calculated apart, in the same functional on a k-mesh, and lined up by the potential at its inner atoms. They are the bulk material's, and lack a thin layer's confinement, though a monolayer's are those of the lone sheet. A crystal's have r²SCAN's shift from spin–orbit coupling, which nothing else has, and a glass's lie in the tails of its bands. Against 10 measured activation energies of H₂'s reaction with dangling bonds and of the H's loss, with zero-point terms, HSE06 was 0.35 eV off on average (16% of their size). That missed our marks, but beat predicting no change between like cases. The others' mean misses were: HISS 0.36 eV (17%), r²SCAN 0.39 eV (18%). At the Si and Ge of a channel, its barriers counted from H₂ in the gas were on average 0.33 eV too low (21%), and its energies to free an H atom 0.48 eV too high (18%). Some of the measured barriers count from H₂ dissolved in the oxide, which could move that first error by 0.1 eV (6%) either way. Those are all in Si, SiGe, SiC or SiO₂, and no other material's, passivant's or step's energy was checked. r²SCAN's anharmonic X–H stretches were on average 2.6% from 12 measured ones, some of them on free surfaces. That failed our check, as it did no better between like cases than predicting no change. Against 10 measured levels of dangling bonds at Si and SiC under SiO₂, HSE06 was 0.58 eV off on average (28% of the gap). That failed our check, as it did no better between like cases than predicting no change. On Si its +1/0 levels were on average 0.31 eV too low (28%), and its 0/−1 levels 0.13 eV too high (12%). On SiC those of a C adatom over a second-layer C, which may not be the measured centre, were 2.01 eV too high (62%). Against 46 measured levels of main-group defects in bulk crystals, placed in the middle of such stacks' channels, HSE06 gave a value for 43, and was 0.13 eV off on average (7% of the gap). That missed our marks, but beat predicting no change between like cases. Against 24 measured levels of transition metals placed likewise, HSE06 was 0.18 eV off on average (13% of the gap). That passed our check. Against 9 measured levels in insulators, which are less surely assigned, HSE06 gave a value for 7, and was 0.54 eV off on average (8% of the insulator's calculated gap), mostly too low. That missed our marks, but beat predicting no change between like cases. Against 36 measured valence offsets at insulators, HSE06 was 0.73 eV off on average (36% of their size), mostly too low. That missed our marks, but beat predicting no change between like cases. HSE06's isotropic hyperfine couplings were a median of 22% from 9 measured ones. That missed our marks, but beat predicting no change between like cases. For SiO₂ on Si(110), the HSE06 barrier for holes from Si into amorphous SiO₂, as a mean over its interfaces, is 0.91 eV (20%) under the median of 4 laboratories' measurements. For SiO₂ on Si(110), the HSE06 barrier for electrons from the valence edge of Si into amorphous SiO₂, as a mean over its interfaces, is 0.33 eV (8%) under the median of 2 laboratories' measurements."], "members": [{"member": "a dangling bond on Si, backed by three O, at H127, 4.3 Å into the amorphous SiO₂ from interface 2, Si(110) under SiO₂", "note": "At mid-gap HSE06 has the charge +1 when bare, and 0 with the passivant.", "HSE06": 1.99, "HISS": 2.28, "r²SCAN": 2.02}, {"member": "a dangling bond on Si, backed by two O and one Si, at H123, 1.4 Å into the amorphous SiO₂ from interface 1, Si(110) under SiO₂", "note": "At mid-gap HSE06 has the charge +1 when bare, and 0 with the passivant.", "HSE06": 1.23, "HISS": 1.35, "r²SCAN": 1.28}], "agreement": {"margin": 0.05, "all methods": {"on_each_member's_sign": {"agree": 2, "disagree": 0}, "on_each_pair's_order": {"agree": 1, "disagree": 0}}, "HISS against HSE06": {"on_each_member's_sign": {"agree": 2, "disagree": 0}, "on_each_pair's_order": {"agree": 1, "disagree": 0}, "mean_difference": 0.205, "mean_absolute_difference_as_percent_of_the_mean_size": 12.7, "mean_absolute_difference_in_changes_between_members_as_percent_of_their_mean_size": 22.4}, "r²SCAN against HSE06": {"on_each_member's_sign": {"agree": 2, "disagree": 0}, "on_each_pair's_order": {"agree": 1, "disagree": 0}, "mean_difference": 0.04, "mean_absolute_difference_as_percent_of_the_mean_size": 2.5, "mean_absolute_difference_in_changes_between_members_as_percent_of_their_mean_size": 2.6}}}]}